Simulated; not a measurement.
{"formula": "Mg2Ag6Zn", "space_group": "P4_2/mnm", "property": "optical response and colour of a metal", "method": {"name": "r²SCAN", "program": "dft", "known_error": "In our tests on 21 metals, its reflectance near 633 nm missed the measured one by 4 percentage points in the median, but by 19 to 28 in copper, TiN and AuAl₂, and in an earlier test by 38 in VN."}, "notes": ["The spectrum is that of independent particles, without local fields or spin–orbit coupling. The free electrons' damping isn't calculated, but taken as 0.1 eV. The transitions between bands are smeared by 0.1 eV, and their lifetimes, which would smooth peaks and dips, are left out.", "A reflectance is a flat surface's at normal incidence, and the colour is that of its mirror reflection in daylight. They and ε are means over polarisations. The film is free-standing and has that mean ε, and the sunlight is AM1.5G. The sphere is far smaller than the wavelength, and a value for a range is a mean over photon energy.", "r²SCAN puts the filled d bands of Ag too high, so any transitions from them begin too low, in a true metal by some tenths of an eV.", "The lowest plasmon is taken as the first energy at which ε₁ rises through zero with an ε₂ under 2, or under 5 if that zero is sharp. The strongest peak of energy loss can lie far higher."], "structure": {"cell": {"a": 8.62, "c": 4.127}, "sites": [["Mg", "4f", 0.3179, 0.3179, 0], ["Ag", "4g", 0.3528, 0.6472, 0], ["Ag", "8i", 0.0115, 0.6695, 0], ["Zn", "2a", 0, 0, 0]], "relaxed_in": "r²SCAN", "starting_structure": "a calculated one from the Alexandria database"}, "values": {"unscreened_plasma_energy_of_free_electrons_eV": 6.43, "least_unscreened_plasma_energy_over_polarisations_eV": 6.09, "polarisation_of_plasmon_and_onset": "along c", "lowest_plasmon_eV": 7.54, "interband_onset_eV": null, "reflectance_percent": {"450 nm": 64, "550 nm": 74, "633 nm": 91, "650 nm": 92}, "permittivity_at_633_nm": {"ε1": -17, "ε2": 3.6}, "interband_ε2": {"0.5 eV": 230, "0.75 eV": 83, "1 eV": 28, "1.25 eV": 12, "1.5 eV": 6.6, "2 eV": 3.1, "3 eV": 7.1, "5 eV": 3.2}, "plasmonic_quality_−ε1/ε2_at_633_nm": 4.7, "colour_CIELAB": {"L*": 90, "a*": 7, "b*": 10, "C*": 12}, "sunlight_absorbed_by_an_opaque_piece_percent": 15, "daylight_through_a_10_nm_film_percent": 45, "width_of_hyperbolic_range_eV": 0.0, "absorption_of_a_small_sphere_in_water_um2_per_um3": {"400 to 700 nm": 22, "700 to 1350 nm": 0.88}, "mean_interband_ε2_from_800_to_2500_nm": 58}, "ground_state": {"method": "r²SCAN", "program": "dft", "energy_above_hull_meV_per_atom": 5, "magnetic_order": "none"}, "notes_on_the_results": {"notes": ["The free electrons' plasma energy is 6.43 eV (6.1 across c and 7.1 along c). The plasmon is given for light polarised along c, where the crystal conducts best. With the transitions between bands, the lowest plasmon lies at 7.54 eV, where that polarisation's ε₁ rises through zero and ε₂, with the free electrons' part, is 1.9. By axis, the lowest plasmons are: 7.70 eV across c and 7.54 eV along c.", "Up to 8 eV, the mean ε₂ of the transitions between bands has a local peak of 7.4 at 2.7 eV. For light polarised along c, the ε₂ of the transitions between bands is already over 1 at 0.3 eV, the lowest energy that is looked at, so no onset is given. A clear window, in which it stays under 1 just above the plasmon, is looked for only where the plasmon lies under 5 eV.", "Between 0.5 and 5 eV, a small sphere of it in water absorbs with its most prominent peak at 4.04 eV, where its cross-section for each volume is 139 μm² per μm³ and ε is −3.2 + 3.0i. The sphere's plasmon needs ε₁ near −3.5 and a small ε₂.", "From 7.54 eV to 7.70 eV, ε₁ is negative for one polarisation and positive for another. But to count as hyperbolic it has to be larger in size than ε₂ in both, and no such range is 0.05 eV wide. Within that stretch it comes nearest at 7.59 eV, where ε is −0.03 + 1.8i across c and 0.03 + 1.8i along c."]}, "run_times": {"this_property": ["r²SCAN single point with independent-particle optics (18 atoms, 192 k-points, 96-point k-mesh for the optics, 241 bands, k·p interpolation between the k-points): 3.8 min on 4 vCPUs (Intel Xeon)."]}}